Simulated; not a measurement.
{"formula": "Y3CuSnS7", "space_group": "P6_3", "property": "elastic stiffness", "method": {"name": "r²SCAN, from the stresses under strains of about 1% with the atoms relaxed, at 0 K", "program": "dft", "known_error": "In our tests of r²SCAN on semiconductors and insulators without moments, the bulk modulus was typically 6% from the measured one (167 crystals), and the shear modulus 4%, mostly too high (57)."}, "notes": ["The constants are the independent ones, in Voigt's notation, with x along a and y in the plane of a and b.", "The first three moduli are a polycrystal's, as Hill's means of Reuss's and Voigt's bounds, and they give the sound speeds and the Debye temperature. The hydrostatic bulk modulus is a single crystal's, in the limit of zero pressure. The minimum conductivity is Cahill's estimate of what vibrations alone would carry in the same solid fully disordered, at high temperature, and isn't the crystal's.", "An elastically stable crystal can still have unstable vibrations.", "The values leave out spin–orbit coupling.", "The remaining notes are on the crystal's structure and ground state.", "r²SCAN puts Cu's and Ag's filled d levels too high, so such a compound's gap is typically 0.6 to 1.1 eV too narrow, and can close."], "values": {"bulk_modulus_GPa": 63.9, "shear_modulus_GPa": 30.6, "young_modulus_GPa": 79.2, "poisson_ratio": 0.29, "elastically_stable": true, "elastic_constants_GPa": {"C11": 114, "C12": 41.0, "C13": 47.8, "C33": 79.7, "C44": 31.5}, "density_g_per_cm3": 4.35, "hydrostatic_bulk_modulus_GPa": 63.2, "bulk_modulus_bounds_GPa": [63.2, 64.7], "shear_modulus_bounds_GPa": [29.8, 31.4], "universal_anisotropy_index": 0.29, "bulk_over_shear_modulus": 2.09, "young_moduli_along_x_y_z_GPa": [84.1, 84.1, 50.3], "linear_compressibilities_along_x_y_z_per_TPa": [4.08, 4.08, 7.66], "longitudinal_sound_speed_km_per_s": 4.91, "transverse_sound_speed_km_per_s": 2.65, "mean_sound_speed_km_per_s": 2.96, "debye_temperature_K": 317, "minimum_lattice_thermal_conductivity_W_per_m_K": 0.74}, "measured": ["Measured: density 4.468 g/cm³ (hexagonal, calculated from X-ray cell).", "Measured: density 4.468 g/cm³ (hexagonal, X-ray density)."], "structure": {"cell": {"a": 9.736, "c": 6.259}, "sites": [["Y", "6c", 0.1526, 0.3602, 0], ["Cu", "2a", 0, 0, 0.3847], ["Sn", "2b", "1/3", "2/3", 0.5648], ["S", "2b", "1/3", "2/3", 0.184], ["S", "6c", 0.0831, 0.5612, 0.7449], ["S", "6c", 0.1161, 0.2607, 0.4173]], "relaxed_in": "r²SCAN", "starting_structure": "a calculated one from the Materials Project"}, "ground_state": {"method": "r²SCAN", "program": "dft", "energy_above_hull_meV_per_atom": 15, "magnetic_order": "none"}, "run_times": {"this_property": ["r²SCAN relaxation in a fixed cell for the elastic constants, 5 runs (24 atoms, 45 k-points): from 12 s (1 step) to 66 s (5 steps) on 16 vCPUs (AMD EPYC), summing to 3.1 min."]}}